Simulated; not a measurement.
{"formula": "TlInSe2", "space_group": "I4/mcm", "property": "the gap's shift by zero-point motion and by warming, and its slope", "method": {"name": "the gap with temperature, starting from the crystal as relaxed in r²SCAN+rVV10", "program": "VASP 6.6.1; our DFT code; the learned potential PET-OMAD; the learned potential PET-MAD; the learned potential PET-OMat", "settings": {"functional": "r2SCAN"}, "run_in": "r²SCAN", "in_general": "Second-order perturbation theory (Allen, Heine and Cardona, non-adiabatic) shifts the ground state's band edges by PBEsol's or r²SCAN's harmonic phonons, corrected for long polar waves. Thermal expansion comes from a learned potential, which relaxes the crystal itself, and its effect from the ground state's method. Anharmonicity, spin–orbit coupling and excitons are omitted. PBE's zero-point shifts mostly lie within 25% of measured ones (Miglio and others, 2020), and slopes are usually too gentle. A run that names no functional takes r²SCAN where the tool allows that for the crystal, and otherwise PBEsol. In our tests on 15 crystals, r²SCAN's zero-point shifts were 40% over measured ones at the median. PBEsol's shifts are ABINIT's or Quantum ESPRESSO 7.5's, with our own pseudopotentials. r²SCAN's are VASP's, from displaced supercells. Our scripts join the sums and work out α, the expansion, supercells' force constants and, outside ABINIT, the longest waves.", "caveats": ["Its expansion is a learned potential's. Such potentials' expansions are typically 10 to 20% off measurement, and they often err on which axis expands more."]}, "values": {"zero-point_shift_of_the_gap_with_r²SCAN's_phonons_in_meV": null, "shift_of_the_gap_at_300_K_from_the_static_crystal's_with_r²SCAN's_phonons_in_meV": null, "change_of_the_gap_with_temperature_near_300_K_with_r²SCAN's_phonons_in_meV/K": null, "change_of_the_gap_with_temperature_near_300_K_at_a_fixed_lattice_with_r²SCAN's_phonons_in_meV/K": null, "zero-point_shift_of_the_gap_at_a_fixed_lattice_with_r²SCAN's_phonons_in_meV": null, "shift_of_the_gap_at_300_K_at_a_fixed_lattice_with_r²SCAN's_phonons_in_meV": null, "band_gap_at_300_K_with_r²SCAN's_phonons_in_eV": null, "Fröhlich_coupling_α_of_the_more_strongly_coupled_carrier_with_r²SCAN's_phonons": null}, "structure": {"cell": {"a": 8.06, "c": 6.859}, "sites": [["Tl", "4a", 0, 0, 0.25], ["In", "4b", 0, 0.5, 0.25], ["Se", "8h", 0.1736, 0.6736, 0]], "relaxed_in": "r²SCAN+rVV10", "starting_structure": "a measured one from the Crystallography Open Database"}, "notes_on_the_results": {"notes": ["The gap with temperature, by the non-adiabatic theory of Allen, Heine and Cardona in VASP, with r²SCAN's electrons and harmonic phonons in the ground state's own cell: not settled. The phonons were calculated in one supercell, of 128 atoms and with one wave vector for its electrons, and interpolated to a mesh of 12×12×12, with a correction for longer polar waves. Halving that mesh moves the shifts at 0 and 300 K by 32 and 3 meV, and the slope by 0.12 meV/K, which is too much to trust them. What was calculated follows, but may be far off, and counts as no value. Between the ground state's band edges this calculation has a gap of 0.95 eV.", "At a fixed lattice, zero-point motion moves the valence edge (at the zone-boundary point k = (1, 0, 0)) by +33 meV and the conduction edge (at the zone-boundary point k = (1, 0, 0)) by −24, and so the gap by −57. At 300 K these are +87, +7 and −80 meV.", "For comparison, the long-range field of polar phonons alone would bind a hole by 26 meV (α = 2.3, with ⟨√m⟩² = 0.53 electron masses), and an electron by 23 meV (α = 2, with ⟨√m⟩² = 0.42 electron masses). That is Fröhlich's αħω, with ε∞ = 8.4, ε₀ = 30.7 and a mean polar phonon of 11 meV. The Born charges and ε∞ are by perturbation theory in our DFT code, with r²SCAN.", "The phonons' mean energy is 13 meV. The atoms' root mean square displacements along one axis at 0 and 300 K are, in pm: Se 4.7 and 12.4; In 4.3 and 12.8; Tl 5.0 and 19.1.", "The thermal expansion is by the quasi-harmonic approximation to first order, in the learned potential PET-OMAD, on a structure that the potential relaxed and DFT didn't. Put on the ground state's own cell, it changes the volume by +0.38% at 0 K and +2.84% at 300 K, by which temperature it has changed a by +1.33% and c by +0.16%. In r²SCAN+rVV10 that moves the gap by +10 and +57 meV, with a slope of +0.159 meV/K near 300 K. Such potentials' expansions are typically 10 to 20% off measurement, and they often err on which axis expands more. A check by a second learned potential gave no usable result.", "At a fixed lattice, the gap changes by −0.122 meV/K near 300 K. With the expansion's +10 and +57 meV, its shifts at 0 and 300 K would be −47 and −23 meV, with a slope of +0.037 meV/K, but those totals count as no value. None of these shifts is settled.", "The phonons were calculated in one supercell, of 128 atoms and with one wave vector for its electrons, and interpolated to a mesh of 12×12×12, with a correction for longer polar waves. Halving that mesh moves the shifts at 0 and 300 K by 32 and 3 meV, and the slope by 0.12 meV/K, which is too much to trust them. The sum's broadening, of 20 meV, makes the polar phonons' part of the slope a tenth or two too steep. Tl moves so far that anharmonicity, which is left out, probably matters at 300 K. Spin–orbit coupling is left out, which with Tl can change an edge and its shift.", "In a first supercell, of 64 atoms, a phonon branch came out imaginary or nearly so between the calculated wave vectors, so the run was repeated in one of 128 atoms, whose result this is. The first supercell's shifts at a fixed lattice, at 0 and 300 K, were −56 and −66 meV, with a slope of −0.078 meV/K."]}, "run_times": {"this_calculation": ["Our DFT code, r²SCAN single point (8 atoms, 5×5×5 k-mesh): 8 s on 4 vCPUs (Intel Xeon).", "Our DFT code, r²SCAN DFPT permittivity and Born charges with their ground state (8 atoms, 5×5×5 k-mesh, 6×6×6 k-mesh for the field's response in a reduced basis): 2.3 min on 16 vCPUs (Intel Xeon).", "The learned potential PET-OMAD, relaxation, and quasi-harmonic phonons in supercells (8-atom unit cell): 1.9 min on 4 vCPUs (AMD EPYC).", "Our DFT code, r²SCAN+rVV10 single point, 4 runs (8 atoms, 192 k-points): 21 to 22 s each on 4 vCPUs (Intel Xeon), summing to 86 s.", "Our DFT code, r²SCAN+rVV10 single point with band energies, 5 runs (8 atoms): from 15 s (5×5×5 k-mesh, bands at 5 k-points) to 21 s (5×5×5 k-mesh, bands at 38 k-points) on 4 vCPUs (Intel Xeon), summing to 97 s.", "The learned potential PET-MAD, relaxation, and quasi-harmonic phonons in supercells (8-atom unit cell): 2.1 min on 4 vCPUs (AMD EPYC).", "The learned potential PET-OMat, relaxation, and quasi-harmonic phonons in supercells (8-atom unit cell): 2.1 min on 4 vCPUs (AMD EPYC)."]}}